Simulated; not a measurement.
{"formula": "AgTa4Te8", "space_group": "R-3m", "property": "plasma frequency and Fermi velocity", "method": {"name": "r²SCAN+rVV10", "program": "The DFT code and BoltzTraP2 26.3.1", "known_error": "In our tests on 28 metals, its plasma frequencies missed the measured ones by 13% in the median and were mostly too high, most of all in the magnets Fe and FeSn, at 1.7 and 2.6 times the measured."}, "notes": ["BoltzTraP2 interpolated the bands from 515 irreducible k-points. The sums over the Fermi surface are at 300 K, without spin–orbit coupling. The plasma frequency is Drude's, unscreened. All electrons are taken to have one mean free path λ, which isn't calculated. Correlations that make electrons heavier are left out."], "values": {"plasma_frequency_eV": 2.68, "rms_fermi_velocity_1e5_m_per_s": 3.51, "resistivity_times_mean_free_path_1e-16_ohm_m2": 26.0, "lowest_plasma_frequency_eV": 1.37, "highest_plasma_frequency_eV": 3.13, "resistivity_times_mean_free_path_along_best_axis_1e-16_ohm_m2": 19.8, "resistivity_times_mean_free_path_along_worst_axis_1e-16_ohm_m2": 70.0}, "structure": {"cell": {"a": 7.37, "c": 22.988}, "sites": [["Ag", "3a", 0, 0, 0], ["Ta", "3b", 0, 0, 0.5], ["Ta", "9d", 0.5, 0, 0.5], ["Te", "6c", 0, 0, 0.2459], ["Te", "18h", 0.1665, 0.8335, 0.088]], "relaxed_in": "r²SCAN+rVV10", "starting_structure": "a calculated one from the Alexandria database"}, "ground_state": {"method": "r²SCAN+rVV10", "program": "dft", "energy_above_hull_meV_per_atom": 114, "magnetic_order": "none"}, "notes_on_the_results": {"notes": ["The plasma frequency is 3.13 eV in the ab plane and 1.37 along c, with a root mean square of 2.68. On their own k-mesh, these sums have 0.62 states per eV and atom at the Fermi level.", "The resistivity times λ is 19.8 × 10⁻¹⁶ Ω m² in the ab plane and 70.0 along c, with a harmonic mean of 26.0."]}, "run_times": {"this_property": ["r²SCAN+rVV10 single point with band energies, 7 runs (13 atoms, 162 k-points): from 16 s (bands at 28 k-points) to 63 s (bands at 320 k-points) on 16 vCPUs (Intel Xeon), summing to 4.8 min.", "BoltzTraP2, band interpolation and Boltzmann transport, 4 runs (13 atoms, 4 bands): from 3 s (28 irreducible k-points) to 3 s (515 irreducible k-points) on 4 vCPUs (AMD EPYC), summing to 12 s.", "Together these used 78 vCPU-minutes."]}}